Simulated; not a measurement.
{"formula": "Cr2BeB2", "space_group": "P4/mbm", "property": "plasma frequency and Fermi velocity", "method": {"name": "r²SCAN", "program": "The DFT code and BoltzTraP2 26.3.1", "known_error": "In our tests on 28 metals, its plasma frequencies missed the measured ones by 13% in the median and were mostly too high, most of all in the magnets Fe and FeSn, at 1.7 and 2.6 times the measured."}, "notes": ["BoltzTraP2 interpolated the bands from 588 irreducible k-points. The sums over the Fermi surface are at 300 K, without spin–orbit coupling. The plasma frequency is Drude's, unscreened. All electrons are taken to have one mean free path λ, which isn't calculated. Correlations that make electrons heavier are left out.", "These are the figures of the magnetic order that is given, and can change much with that order.", "The remaining notes are on the crystal's structure and ground state.", "r²SCAN can give a metal moments that are too large, or that the real one lacks, and can choose the wrong order."], "values": {"plasma_frequency_eV": 2.71, "rms_fermi_velocity_1e5_m_per_s": 2.72, "resistivity_times_mean_free_path_1e-16_ohm_m2": 19.3, "lowest_plasma_frequency_eV": 2.58, "highest_plasma_frequency_eV": 2.78, "resistivity_times_mean_free_path_along_best_axis_1e-16_ohm_m2": 18.7, "resistivity_times_mean_free_path_along_worst_axis_1e-16_ohm_m2": 20.6, "spin_polarisation_of_current_percent": -98}, "structure": {"cell": {"a": 5.295, "c": 2.944}, "sites": [["Cr", "4g", 0.1778, 0.6778, 0], ["Be", "2b", 0, 0, 0.5], ["B", "4h", 0.3837, 0.8837, 0.5]], "relaxed_in": "r²SCAN", "starting_structure": "a calculated one from the Open Quantum Materials Database"}, "ground_state": {"method": "r²SCAN", "program": "dft", "energy_above_hull_meV_per_atom": 0, "magnetic_order": "ferromagnetic"}, "notes_on_the_results": {"notes": ["The plasma frequency is 2.78 eV in the ab plane and 2.58 along c, with a root mean square of 2.71.", "The resistivity times λ is 18.7 × 10⁻¹⁶ Ω m² in the ab plane and 20.6 along c, with a harmonic mean of 19.3.", "The mean plasma frequency is 0.27 eV for the majority spin and 2.70 eV for the minority spin, which add in squares. In these sums the two spins have 0.01 and 0.31 states per eV and atom, with root-mean-square velocities of 2.14 and 2.73 × 10⁵ m/s. With one relaxation time, the current's spin polarisation is 98%, in favour of the minority spin."]}, "run_times": {"this_property": ["r²SCAN single point with band energies, 5 runs (10 atoms, 1,078 k-points, spin-polarised): from 6 s (bands at 240 k-points) to 9 s (bands at 320 k-points) on 16 vCPUs (AMD EPYC), summing to 37 s.", "BoltzTraP2, band interpolation and Boltzmann transport, 3 runs (10 atoms, 13 bands): from 5 s (100 irreducible k-points) to 7 s (588 irreducible k-points) on 4 vCPUs (AMD EPYC), summing to 17 s.", "Together these used 11 vCPU-minutes."]}}